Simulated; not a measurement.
{"material": "amorphous Ti₃₉Ta₃₇Zr₂₄ oxide", "nominal_atomic_percent": {"O": 68.6, "Ta": 11.62, "Ti": 12.24, "Zr": 7.54}, "how_its_cells_were_made": "The learned potential PET-MAD-S 1.6 cooled 6 melts of about 102 atoms (starting temperature 4000 to 4400 K) at 87 to 97 K/ps, with its pressure corrected to DFT's, to 45% of their starting temperature, and then to 300 K in a few ps. VASP, in r²SCAN+rVV10 without spin, then relaxed each glass's atoms and volume at 0 K. Springs kept the hot anions from pairing. So fast a quench leaves more disorder than a real glass has, and the composition may really crystallise or unmix.", "cell": "Number 6 of 6. One cell's values scatter about the glass's.", "atoms_in_the_cell": {"O": 70, "Ta": 12, "Ti": 12, "Zr": 8}, "structure": {"method": "A learned potential's quench, last relaxed in r²SCAN+rVV10 by our DFT code.", "cubic_cell_side_angstrom": 10.832, "positions_angstrom": {"O": [[8.79, 4.88, 4.14], [1.2, 1.69, 2.13], [0.25, 3.39, 5.54], [6.63, 3.48, 2.99], [1.92, 5.26, 8.07], [8.79, 7.56, 9.89], [0.4, 9.38, 10.51], [5.5, 1.71, 7.23], [0.36, 9.98, 2.2], [4.68, 9.9, 10.47], [3.43, 5.65, 6.14], [7.26, 9.25, 0.65], [3.44, 7.2, 3.94], [5.56, 5.3, 4.57], [10.59, 1.15, 10.43], [5.5, 0.04, 1.84], [6.01, 7.67, 10.01], [2.38, 7.51, 9.29], [4.3, 1.6, 4.18], [1.15, 6.19, 5.83], [2.73, 0.56, 6.96], [8.86, 10.28, 3.56], [7.23, 5.72, 8.72], [3.42, 3.12, 6.17], [6.35, 9.32, 7.86], [9.07, 8.01, 2.01], [5.21, 7.97, 1.78], [0.11, 4.27, 2.43], [9.86, 4.6, 9.45], [2.57, 5.69, 1.88], [6.4, 0.7, 9.91], [7.36, 3.19, 9.79], [8.83, 5.52, 1.17], [6.21, 5.45, 0.37], [0.23, 9.18, 4.91], [5.04, 4.41, 8.25], [4.71, 10.31, 5.72], [2.61, 8.28, 1.04], [8.42, 1.59, 8.07], [7.69, 2.58, 5.51], [10.76, 7.3, 8.29], [9.24, 5.92, 6.78], [9.99, 0.69, 5.9], [2.73, 0.17, 0.52], [5.77, 7.46, 5.83], [7.18, 6.48, 2.77], [9.11, 8.84, 7.18], [0.02, 10.37, 7.98], [8.56, 10.19, 9.35], [5.94, 2.38, 0.91], [1.55, 2.92, 7.85], [1.33, 3.68, 10.73], [0.35, 6.89, 3.22], [1.58, 1.23, 4.53], [9.62, 2.12, 3.57], [3.63, 5.44, 10.28], [3.26, 10.06, 2.99], [3.93, 2.13, 9.73], [9.12, 7.52, 4.49], [4.49, 6.92, 7.96], [6.95, 0.95, 3.57], [9.18, 3.05, 0.7], [2.09, 4.22, 4.17], [8.23, 0.65, 1.21], [6.48, 9.04, 3.97], [0.44, 6.26, 0.26], [7.62, 10.72, 5.97], [6.79, 4.59, 6.49], [3.83, 1.96, 1.82], [1.84, 8.61, 6.77]], "Ta": [[9.1, 6.04, 8.61], [6.21, 9.4, 5.88], [2.02, 6.06, 3.62], [0.5, 2.81, 3.72], [10.56, 4.42, 0.53], [2.56, 7.02, 7.47], [5.4, 5.91, 9.46], [10.1, 8.92, 9.15], [2.25, 6.68, 0.21], [0.89, 0.21, 0.74], [6.45, 9.64, 9.7], [1.84, 4.14, 6.35]], "Ti": [[7.38, 10.37, 2.27], [2.84, 0.96, 3.07], [4.09, 1.39, 6.14], [10.12, 8.99, 3.28], [5.53, 1.89, 2.73], [9.0, 10.81, 7.28], [8.5, 1.13, 4.64], [9.24, 6.3, 3.08], [4.06, 9.36, 1.45], [7.22, 4.2, 4.66], [4.66, 1.09, 0.11], [5.24, 5.69, 6.42]], "Zr": [[10.37, 7.53, 6.08], [1.11, 10.59, 6.22], [6.83, 2.99, 7.78], [7.41, 7.24, 0.86], [7.29, 3.87, 1.0], [5.53, 7.22, 3.69], [2.69, 3.62, 9.28], [8.54, 1.46, 10.2]]}}, "density": {"method": "The volume that VASP's r²SCAN+rVV10 gave after the learned potential's quench.", "known_error": "It was 4% from the measured density (root mean square) in 45 oxide glasses and dense films.", "g_per_cm3": 6.0}, "thermal_conductivity": {"method": "Calculated by the harmonic theory of Allen and Feldman, in r²SCAN+rVV10 without spin, by our plane-wave PAW DFT code. That relaxed the cell's atoms again at its volume, to 0.003 eV/Å, and found its force constants by perturbation theory, at 500 eV and Γ. They were interpolated to 4×4×4 wavevectors, with the long-ranged forces of the Born charges. A mode's diffusivity sums its couplings to the others by the heat flux, and we gave that sum's delta function a Gaussian's standard deviation of 1.2 meV, which is four spacings of the lower half of the modes. The modes have Bose–Einstein statistics, and the structure is frozen at every temperature. Anharmonicity, the long free paths of sound waves, any electrons' heat and a film's interfaces are left out.", "known_error": "It usually reads low, and it failed its check on films. For about 55 bulk oxide glasses at room temperature, it gave a median 0.8 of the measured value, and 0.65 to 1.1 for eight in ten. About a quarter of those were measured as diffusivities, which we multiplied by our own heat capacities. For 19 oxide and nitride films the median was 0.8 too, but that range was 0.5 to 1.6, and it predicted the changes between one laboratory's films no better than assuming none. In–Zn and In–Ga–Zn oxides read 0.45 to 0.75, and no oxide of Hf or Zr could be checked. Other temperatures are nearly unchecked, and the cold values can be much lower still, as Si₃N₄'s was at 100 K.", "at_300_k_w_per_m_k": 0.856, "along_x_y_and_z_at_300_k_w_per_m_k": [0.813, 0.865, 0.89], "by_temperature_w_per_m_k": {"100 K": 0.4, "150 K": 0.569, "200 K": 0.696, "250 K": 0.788, "300 K": 0.856, "400 K": 0.942, "500 K": 0.991, "600 K": 1.02}}, "dielectric_response": {"method": "Perturbation theory in r²SCAN+rVV10 by our DFT code, on a shifted 2×2×2 mesh, with the ions' part from the harmonic modes at Γ. One soft mode can dominate that part in a cell.", "known_error": "These weren't themselves checked against measurements. In 356 oxide cells both constants were a median 2% above those of a method in VASP, whose static constant erred by about 25% against measured oxides. That one was 1.6 to 1.8 times too high for five of nine films with much La or Zr, and only 0.4 to 0.6 of the four highest measured constants, those of Nb₂O₅, SrTa₂O₆, LaLuO₃ and a bismuth borate.", "electronic_dielectric_constant": 4.89, "static_dielectric_constant": 25.4, "mean_born_charges_e": {"O": -2.58, "Ta": 6.19, "Ti": 5.16, "Zr": 5.52}}, "run_times": ["r²SCAN+rVV10 relaxation, perturbation theory with a field and Allen–Feldman sums in our DFT code (102 atoms): 575 s on 16 vCPUs (AMD EPYC)."]}